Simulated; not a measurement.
{"formula": "Ba3GaO5", "space_group": "I4/mcm", "property": "a calculation that gave no result", "of": {"calculation": "small strains"}, "method": {"name": "small strains, for the crystal as relaxed in r²SCAN", "program": "The DFT code for the ground state"}, "notes": ["The remaining notes are on the crystal's structure and ground state.", "Without a U, r²SCAN can turn an insulating oxide or halide with moments into a metal.", "r²SCAN can give a metal moments that are too large, or that the real one lacks, and can choose the wrong order."], "structure": {"cell": {"a": 7.233, "c": 11.838}, "sites": [["Ba", "4a", 0, 0, 0.25], ["Ba", "8h", 0.1745, 0.6745, 0], ["Ga", "4b", 0, 0.5, 0.25], ["O", "4c", 0, 0, 0], ["O", "16l", 0.1401, 0.6401, 0.3489]], "relaxed_in": "r²SCAN", "starting_structure": "a calculated one from the Alexandria database"}, "ground_state": {"method": "r²SCAN", "program": "dft", "energy_above_hull_meV_per_atom": 57, "magnetic_order": "ferromagnetic"}, "notes_on_the_results": {"notes": ["A strained cell's electrons did not reach self-consistency."]}, "run_times": {"this_calculation": ["r²SCAN relaxation in a fixed cell for the elastic constants, with its SCF unconverged, 4 runs (18 atoms, 8×8×8 k-mesh, spin-polarised, 1 step): 6.0 to 15 min each on 16 vCPUs (AMD EPYC), summing to 41 min."]}}